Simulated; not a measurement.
{"material": "amorphous SiO₂/largely crystalline HfO₂ with an oxide layer of 50% Pb and 50% Ti", "family": "dipole layers between amorphous silica and largely crystalline hafnia", "design": {"dopant": "Ti", "codopant": "Pb", "share": 50}, "added_cations_1e14_per_cm2": {"Pb": 3.63, "Ti": 3.63}, "method": "Learned potentials made this structure. NEP89 quenched the two films, and PET-MAD relaxed them, and then, with every mass set to 25 u, melted the middle of the stack at 5000 K, held it at 3200 K for 4.5 ps, cooled it to 1400 K in 9 ps and then to 100 K, and relaxed it. r²SCAN at 500 eV (PAW, Γ point, dipole correction) then relaxed it for up to 12 steps, towards 0.12 eV/Å. Atoms tagged 0 stayed where the potentials put them, and those tagged 2 moved as one body. The undoped stacks' and crystalline oxides' values were calculated beforehand in the DFT code, with the same PAW files. A threshold shift is the vacuum step of a blank, which is the same stack with a layer of HfO₂, less this stack's.", "check_against_measurements": "This method missed its check: for six elements, differences between mean shifts were 0.32 V off, where 0.25 was allowed and predicting no change gives 0.44. That supports a large change's direction, and not its size. The other quantities are unchecked. No measured shift was compared for Pb. Measured with Ti alone, in other stacks: about +0.25 V for 1 nm of its oxide (Maeng et al., Applied Physics Letters 96, 082905, 2010).", "limits": "There is no silicon channel, gate metal or fixed charge, and the layer was put at the interface by hand. The potentials have no explicit long-range electrostatics. PET-MAD's energies favour large dipoles more than r²SCAN's do, so it probably exaggerates differences between layers. The slab's free faces can set its gap. The melt's height is fixed by an assumed volume for each oxide, which the added thickness mostly repeats.", "note": "This is one small glass. Its step scatters from glass to glass by 0.6 to 1.2 V, depending on the layer, so only the mean of many is a prediction. A state's shares are as the DFT code divides it among the atoms, and another division would give other shares.", "zero_of_the_shifts": "The blank only adds HfO₂ to HfO₂, which should shift nothing, yet its vacuum step lies 0.26 ± 0.05 V from that of the stack with no layer, for an unknown cause. So the zero of these shifts is unsure by about that much, and those from the blank were mostly more negative than the measured ones.", "threshold_shift_of_all_cells_V": {"mean": -0.456, "standard_error": 0.061, "cells": 127, "mean_from_the_stack_with_no_layer": -0.196}, "r2SCAN": {"vacuum_step_hafnia_less_silica_eV": -0.819, "slab_gap_eV": 3.475, "highest_filled_state_shares": {"O": 0.87, "Si": 0.01, "Hf": 0.03, "Ti": 0.0, "Pb": 0.09}, "lowest_empty_state_shares": {"O": 0.24, "Si": 0.03, "Hf": 0.0, "Ti": 0.73, "Pb": 0.0}, "threshold_shift_V": -0.52, "largest_force_left_eV_per_angstrom": 0.119, "dopants": {"Pb": {"effective_coordination_number": 3.25, "oxygen_bond_angstrom": 2.341, "share_of_its_oxygens_on_Si": 0.3, "share_of_its_oxygens_on_Hf": 0.7}, "Ti": {"effective_coordination_number": 4.16, "oxygen_bond_angstrom": 1.848, "share_of_its_oxygens_on_Si": 0.59, "share_of_its_oxygens_on_Hf": 0.35}}, "Si_O_Si_bridges": 41, "oxygens_on_one_Si": 14, "O_O_bonds": 0}, "structure_from_the_learned_potentials": {"cell_angstrom": [10.5, 10.5, 30.0], "elements": "O Si O O O O Si O O O Si O O O Si O O Si O Si O Si O O O Si O Si Si O Si Si O O O O Si O O O O O Si O O O O O Si Si Si Si O O O O O O O O Si O O Si Si Si O O Si O Si O Hf O O O Hf Hf Hf O O O Hf Hf O O O Hf Hf O O Hf O O O O Hf O O Hf Hf Hf O O O O O O Hf O Hf O O O O O Hf O Hf Hf O Hf O Hf O O O O O O Hf O Hf O O O O O Hf Hf O O O O O Ti Pb Pb O O O O O O Ti O Pb Pb O O O Ti O Ti", "tags": "10101111011001011011101010001011110111000010000100101010010000010110110022222221112212211212111112211222112221112121212121212121221122121211121111111111111111111111", "positions_angstrom": [[2.99, 5.084, 15.944], [9.276, 6.598, 9.079], [1.449, 10.139, 10.801], [2.996, 5.014, 5.362], [5.534, 5.359, 10.215], [6.059, 7.668, 14.852], [0.224, 6.364, 14.223], [1.569, 0.938, 13.203], [1.563, 6.036, 7.093], [8.854, 6.219, 10.574], [0.744, 0.69, 11.807], [9.256, 2.443, 7.647], [2.486, 1.594, 9.087], [4.868, 10.057, 15.306], [8.118, 1.306, 7.536], [9.754, 0.161, 12.024], [5.011, 3.893, 12.218], [5.619, 5.34, 8.633], [7.221, 3.358, 10.806], [2.905, 9.481, 10.642], [4.186, 1.558, 13.556], [3.418, 9.474, 7.616], [7.115, 1.046, 16.164], [8.483, 7.932, 8.561], [8.655, 10.166, 14.356], [4.455, 5.193, 6.065], [5.246, 6.572, 5.703], [1.819, 4.564, 6.43], [5.639, 0.394, 16.508], [4.248, 5.209, 7.723], [2.64, 2.0, 13.844], [1.685, 2.791, 9.897], [9.488, 6.13, 13.178], [0.469, 4.806, 14.718], [0.328, 7.123, 9.026], [3.862, 8.173, 13.61], [5.241, 8.872, 14.231], [2.775, 3.836, 10.548], [0.644, 3.569, 8.934], [4.739, 2.2, 7.779], [10.146, 8.079, 6.652], [4.772, 8.794, 7.04], [8.384, 6.591, 12.079], [6.522, 4.073, 8.114], [7.016, 1.912, 6.502], [3.622, 9.763, 9.219], [6.17, 6.789, 8.161], [6.083, 9.735, 13.101], [5.922, 2.996, 7.023], [5.887, 7.631, 6.788], [6.812, 1.815, 10.4], [8.675, 8.676, 7.135], [3.884, 10.16, 11.714], [8.685, 10.321, 7.184], [0.768, 2.131, 11.051], [0.257, 4.085, 6.326], [2.465, 3.141, 6.951], [7.117, 5.566, 12.324], [2.119, 8.528, 7.469], [7.323, 1.287, 8.95], [10.026, 3.853, 7.78], [3.101, 0.407, 6.883], [5.366, 3.873, 5.763], [2.872, 7.291, 12.659], [0.922, 7.451, 7.532], [6.262, 4.535, 11.409], [8.145, 8.164, 12.213], [9.201, 5.213, 8.18], [3.414, 4.24, 12.0], [2.74, 7.956, 11.179], [3.167, 1.871, 7.631], [7.318, 8.254, 6.298], [9.687, 2.37, 23.108], [8.332, 9.374, 24.569], [3.082, 5.87, 24.579], [8.332, 5.87, 24.57], [9.7, 5.869, 23.101], [7.031, 4.117, 24.208], [9.7, 9.371, 23.1], [9.252, 5.827, 20.884], [5.846, 9.683, 17.578], [7.161, 9.666, 20.261], [1.785, 7.62, 24.208], [7.037, 7.62, 24.2], [1.766, 9.393, 20.237], [8.274, 0.634, 22.618], [5.882, 2.372, 24.636], [8.34, 2.983, 17.264], [8.372, 7.814, 20.434], [3.024, 4.112, 22.627], [1.578, 5.729, 20.349], [1.778, 0.622, 24.216], [9.036, 4.255, 18.71], [4.18, 9.185, 21.063], [6.567, 7.336, 19.577], [5.293, 5.964, 17.21], [5.438, 9.173, 19.408], [0.63, 2.37, 24.638], [5.553, 4.118, 22.824], [5.268, 2.395, 19.116], [2.776, 3.952, 20.554], [4.448, 5.87, 23.106], [0.304, 4.118, 22.825], [5.892, 5.875, 24.628], [1.786, 2.272, 20.214], [9.465, 2.372, 21.01], [3.036, 7.622, 22.624], [5.552, 0.624, 22.824], [4.436, 2.372, 23.115], [2.27, 2.363, 15.373], [2.78, 0.574, 20.568], [4.064, 5.902, 20.973], [5.893, 9.369, 24.63], [0.4, 9.816, 16.779], [5.563, 7.622, 22.812], [8.856, 1.094, 18.286], [7.031, 0.623, 24.207], [7.033, 2.085, 20.129], [4.447, 9.372, 23.108], [9.066, 0.177, 16.299], [3.074, 2.373, 24.596], [2.675, 7.655, 20.523], [8.275, 4.111, 22.619], [8.175, 3.944, 20.543], [0.641, 5.874, 24.632], [0.923, 4.293, 17.658], [3.081, 9.373, 24.58], [4.242, 2.482, 21.018], [0.304, 0.624, 22.825], [3.023, 0.634, 22.629], [5.213, 5.815, 19.229], [3.971, 7.63, 18.973], [1.779, 4.117, 24.215], [8.324, 2.372, 24.587], [1.26, 7.089, 17.947], [0.314, 7.621, 22.815], [6.409, 4.639, 20.219], [8.287, 7.622, 22.614], [8.555, 0.695, 20.265], [0.146, 5.672, 18.941], [9.525, 9.414, 20.954], [0.64, 9.368, 24.631], [4.373, 0.528, 19.361], [9.446, 7.342, 18.793], [10.316, 7.215, 15.519], [10.35, 8.192, 17.128], [3.37, 7.242, 16.593], [7.374, 6.831, 16.35], [3.382, 5.804, 12.339], [7.222, 0.897, 11.71], [6.483, 3.415, 17.821], [2.525, 3.438, 13.07], [5.216, 1.658, 10.608], [8.576, 8.826, 16.93], [8.182, 9.95, 12.701], [4.794, 1.646, 17.117], [9.144, 3.317, 14.05], [5.278, 3.866, 15.911], [9.675, 2.141, 15.898], [3.985, 4.048, 18.942], [1.458, 7.099, 13.457], [5.16, 0.728, 12.236], [7.899, 4.143, 15.665], [1.623, 4.01, 16.021]]}, "structure_after_r2SCAN": {"cell_angstrom": [10.5, 10.5, 30.0], "elements": "O Si O O O O Si O O O Si O O O Si O O Si O Si O Si O O O Si O Si Si O Si Si O O O O Si O O O O O Si O O O O O Si Si Si Si O O O O O O O O Si O O Si Si Si O O Si O Si O Hf O O O Hf Hf Hf O O O Hf Hf O O O Hf Hf O O Hf O O O O Hf O O Hf Hf Hf O O O O O O Hf O Hf O O O O O Hf O Hf Hf O Hf O Hf O O O O O O Hf O Hf O O O O O Hf Hf O O O O O Ti Pb Pb O O O O O O Ti O Pb Pb O O O Ti O Ti", "tags": "10101111011001011011101010001011110111000010000100101010010000010110110022222221112212211212111112211222112221112121212121212121221122121211121111111111111111111111", "positions_angstrom": [[2.795, 4.867, 15.893], [9.276, 6.598, 9.079], [1.381, 10.065, 10.699], [2.996, 5.014, 5.362], [5.526, 5.329, 10.214], [6.105, 7.422, 14.636], [0.223, 6.097, 14.192], [1.581, 0.813, 13.112], [1.563, 6.036, 7.093], [8.88, 6.15, 10.564], [0.711, 0.609, 11.739], [9.256, 2.443, 7.647], [2.486, 1.594, 9.087], [4.868, 9.767, 15.169], [8.118, 1.306, 7.536], [9.73, 0.092, 12.017], [5.012, 3.802, 12.2], [5.619, 5.34, 8.633], [7.196, 3.296, 10.792], [2.852, 9.419, 10.612], [4.208, 1.425, 13.568], [3.418, 9.474, 7.616], [7.059, 0.607, 16.325], [8.483, 7.932, 8.561], [8.574, 9.951, 14.333], [4.455, 5.193, 6.065], [5.246, 6.572, 5.703], [1.819, 4.564, 6.43], [5.566, -0.086, 16.498], [4.248, 5.209, 7.723], [2.644, 1.847, 13.798], [1.655, 2.754, 9.893], [9.422, 6.081, 13.219], [0.375, 4.495, 14.561], [0.328, 7.123, 9.026], [3.83, 7.992, 13.513], [5.246, 8.625, 14.076], [2.765, 3.765, 10.535], [0.644, 3.569, 8.934], [4.739, 2.2, 7.779], [10.146, 8.079, 6.652], [4.772, 8.794, 7.04], [8.376, 6.505, 12.063], [6.522, 4.073, 8.114], [7.016, 1.912, 6.502], [3.622, 9.763, 9.219], [6.17, 6.789, 8.161], [6.05, 9.534, 12.947], [5.922, 2.996, 7.023], [5.887, 7.631, 6.788], [6.799, 1.746, 10.418], [8.675, 8.676, 7.135], [3.766, 10.111, 11.729], [8.685, 10.321, 7.184], [0.719, 2.069, 11.015], [0.257, 4.085, 6.326], [2.465, 3.141, 6.951], [7.106, 5.494, 12.302], [2.119, 8.528, 7.469], [7.323, 1.287, 8.95], [10.026, 3.853, 7.78], [3.101, 0.407, 6.883], [5.366, 3.873, 5.763], [2.81, 7.151, 12.579], [0.922, 7.451, 7.532], [6.246, 4.472, 11.394], [8.135, 8.082, 12.109], [9.201, 5.213, 8.18], [3.415, 4.124, 11.981], [2.668, 7.882, 11.127], [3.167, 1.871, 7.631], [7.318, 8.254, 6.298], [9.376, 1.774, 22.972], [8.021, 8.778, 24.433], [2.77, 5.274, 24.442], [8.02, 5.274, 24.434], [9.388, 5.273, 22.965], [6.719, 3.522, 24.071], [9.388, 8.775, 22.964], [8.965, 5.246, 20.754], [5.657, 9.086, 17.448], [6.939, 9.095, 20.099], [1.474, 7.024, 24.072], [6.726, 7.025, 24.064], [1.517, 8.856, 20.124], [7.962, 0.038, 22.482], [5.571, 1.776, 24.5], [8.018, 2.45, 17.161], [8.085, 7.242, 20.319], [2.712, 3.517, 22.491], [1.263, 5.092, 20.339], [1.466, 0.026, 24.079], [8.796, 3.68, 18.613], [3.91, 8.597, 20.921], [6.296, 6.744, 19.521], [5.156, 5.618, 17.043], [5.19, 8.612, 19.309], [0.318, 1.774, 24.502], [5.241, 3.522, 22.687], [5.022, 1.889, 18.991], [2.504, 3.382, 20.413], [4.136, 5.275, 22.97], [-0.008, 3.522, 22.689], [5.58, 5.28, 24.492], [1.54, 1.695, 20.074], [9.182, 1.792, 20.895], [2.725, 7.026, 22.488], [5.24, 0.028, 22.688], [4.124, 1.776, 22.979], [2.215, 2.133, 15.327], [2.551, 0.005, 20.423], [3.795, 5.333, 20.794], [5.582, 8.773, 24.494], [0.397, 9.376, 16.832], [5.251, 7.026, 22.676], [8.852, 0.563, 18.225], [6.719, 0.027, 24.071], [6.856, 1.502, 19.808], [4.136, 8.776, 22.972], [9.136, -0.231, 16.314], [2.762, 1.777, 24.46], [2.358, 7.063, 20.293], [7.963, 3.515, 22.483], [7.898, 3.347, 20.415], [0.329, 5.278, 24.496], [0.718, 3.985, 17.552], [2.77, 8.777, 24.444], [3.984, 1.914, 20.875], [-0.008, 0.029, 22.688], [2.711, 0.038, 22.493], [4.984, 5.217, 19.084], [3.762, 7.066, 18.821], [1.468, 3.522, 24.078], [8.013, 1.776, 24.451], [1.098, 6.753, 18.292], [0.003, 7.025, 22.679], [6.091, 3.978, 20.127], [7.976, 7.027, 22.478], [8.363, 0.102, 20.127], [-0.156, 5.149, 18.933], [9.277, 8.817, 20.815], [0.328, 8.772, 24.495], [4.182, -0.038, 19.258], [9.129, 6.77, 18.646], [10.473, 6.806, 15.617], [10.307, 7.754, 17.212], [3.333, 6.978, 16.495], [7.268, 6.491, 16.222], [3.368, 5.693, 12.248], [7.212, 0.836, 11.73], [6.174, 3.084, 17.703], [2.557, 3.305, 13.06], [5.205, 1.541, 10.607], [8.557, 8.418, 16.826], [8.158, 9.832, 12.66], [4.667, 1.121, 17.08], [9.026, 2.95, 14.009], [5.104, 3.576, 15.776], [9.528, 1.786, 15.859], [3.696, 3.518, 18.776], [1.426, 6.873, 13.411], [5.135, 0.588, 12.219], [7.666, 3.685, 15.587], [1.473, 3.747, 15.944]]}, "run_times": ["melt and quench of 2 cells with the learned potential PET-MAD, 64 runs (164 atoms): 3,334 to 6,077 s each on 4 vCPUs (AMD EPYC).", "r²SCAN relaxation, 127 runs (164 atoms): 115 to 1,108 s each on 16 vCPUs (AMD EPYC, Intel Xeon).", "HSE06 single point, 4 runs (164 atoms): 477 to 693 s each on 16 vCPUs (AMD EPYC)."]}